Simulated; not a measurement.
{"formula": "Hf7ZrO16", "space_group": "P-1", "property": "point defect", "of": {"defect": "interstitial Zr"}, "method": {"name": "r²SCAN supercell at one k-point, searched from several starting structures in PBEsol, relaxed in VASP, given its energies by single points in our DFT code, corrected for its size, and set against HSE06's band edges", "program": "VASP 6.6.1 for the supercells' structures, with our DFT code for their energies, our DFT code for the band edges and the permittivity, and pydefect 0.10.1 for the correction", "known_error": "This sort of defect wasn't checked systematically, but donors' levels deeper than 0.1 eV were 0.4 eV from measured ones on average, and anion vacancies' 0.6 eV; formation energies were 0.5 eV off for Schottky and Frenkel pairs, nearly all in halides, and a like calculation of neutral oxygen vacancies was 0.8 eV off. All those tests but the oxygen vacancies' had VASP's energies for the supercells, and not our DFT code's. The cells weren't relaxed again in our DFT code, which would usually change the energies only slightly. A capture's relaxation and emission peak are more sensitive to that."}, "notes": ["Charges from +4 to 0 were calculated, in a supercell of 96 atoms whose images lie 10.2 Å apart. There, at one mean-value k-point, away from Γ, VASP relaxed eleven defect structures with PBEsol, and then, with r²SCAN, the best at each charge that the defect held. A relaxation stops, often at its first step in the second functional, once it is predicted to gain under 4 meV more in the first or 8 meV in the second, and that gain is counted. One that runs out of steps may have up to 50 meV left. The size correction (after Kumagai and Oba) uses a static permittivity of 15 to 20 by axis.", "The remaining notes are on the crystal's structure and ground state.", "The gap in r²SCAN is typically 20 to 30% too narrow, by our tests."], "caution": "Some of these results are doubtful; see the notes after them.", "structure": {"cell": {"a": 8.501, "b": 8.502, "c": 9.49, "alpha": 110.88, "beta": 108.04, "gamma": 104.81}, "sites": [["Hf", "2i", 0.1248, 0.1172, 0.284], ["Hf", "2i", 0.1249, 0.6171, 0.784], ["Hf", "2i", 0.1667, 0.4087, 0.0337], ["Hf", "2i", 0.166, 0.9085, 0.5341], ["Hf", "2i", 0.3331, 0.091, 0.9659], ["Hf", "2i", 0.3327, 0.59, 0.4655], ["Hf", "2i", 0.375, 0.3833, 0.7161], ["Zr", "2i", 0.3758, 0.8832, 0.2169], ["O", "2i", 0.0886, 0.1317, 0.887], ["O", "2i", 0.0887, 0.6315, 0.387], ["O", "2i", 0.1094, 0.6458, 0.0139], ["O", "2i", 0.1103, 0.1475, 0.5154], ["O", "2i", 0.1317, 0.345, 0.2349], ["O", "2i", 0.1318, 0.8452, 0.7348], ["O", "2i", 0.2442, 0.9525, 0.3635], ["O", "2i", 0.2447, 0.4518, 0.8629], ["O", "2i", 0.2551, 0.0494, 0.1371], ["O", "2i", 0.2552, 0.5479, 0.637], ["O", "2i", 0.3667, 0.1546, 0.7648], ["O", "2i", 0.3678, 0.6529, 0.2649], ["O", "2i", 0.3896, 0.3528, 0.4847], ["O", "2i", 0.3895, 0.8528, 0.9837], ["O", "2i", 0.4098, 0.8668, 0.612], ["O", "2i", 0.4113, 0.368, 0.1122]], "relaxed_in": "r²SCAN", "starting_structure": "an ordered model of a disordered alloy, made by putting other elements into a structure from the Materials Project or the Crystallography Open Database and relaxing it with the learned potential PET-OMat"}, "values": {"host_band_gap_eV": 5.58, "stable_charges": [4, 3, 2, 1, 0], "further_charges_may_be_stable": true, "transition_levels": [{"charges": "+4/+3", "above_valence_band_eV": 3.01, "below_conduction_band_eV": 2.57}, {"charges": "+3/+2", "above_valence_band_eV": 3.64, "below_conduction_band_eV": 1.94}, {"charges": "+2/+1", "above_valence_band_eV": 4.09, "below_conduction_band_eV": 1.5}, {"charges": "+1/0", "above_valence_band_eV": 4.37, "below_conduction_band_eV": 1.21}], "formation_energy_with_fermi_level_at_valence_band_top_eV": {"+4": -9.91, "+3": -6.89, "+2": -3.25, "+1": 0.83, "0": 5.21}, "formation_energy_with_fermi_level_in_mid_gap_eV": 1.26, "growth_for_these_energies": {"favours_the_defect": "most", "chemical_potentials_from_elements_at_0_K_eV": {"Zr": -0.4}, "in_equilibrium_with": ["solid ZrO₂ from the Materials Project", "solid ZrO (structure by analogy)"]}, "opposite_growth": {"chemical_potentials_from_elements_at_0_K_eV": {"Zr": -9.03}, "in_equilibrium_with": ["O₂ gas at 1000 K and 1 bar", "solid ZrO₂ from the Materials Project"], "adds_to_formation_energy_eV": 8.63}, "unpaired_electrons": {"+4": 0, "+3": 1, "+2": 0, "+1": 1, "0": 0}, "capture_of_a_carrier": {"charge_before": 3, "captures": "hole", "zero_phonon_line_eV": 3.01, "relaxation_energy_eV": 0.87, "mean_phonon_energy_meV": 69, "huang_rhys_factor": null, "classical_barrier_to_nonradiative_capture_eV": null, "emission_peak_if_radiative_eV": 2.14, "emission_width_at_300_K_eV": 0.62}}, "ground_state": {"method": "r²SCAN", "program": "our DFT code", "energy_above_hull_meV_per_atom": 0, "magnetic_order": "none"}, "notes_on_the_results": {"notes": ["Aligned by the mean electrostatic potential, HSE06's valence-band top lies 0.69 eV below r²SCAN's, and its conduction-band bottom 0.43 eV above r²SCAN's, whose gap is 4.46 eV with the supercell's settings. These values leave out spin–orbit coupling, which hardly changes the ground state's gap. Unless it is said below, a deep level stays put while those edges move, so its depth changes by that edge's shift.", "The formation energies and levels are from single points in our DFT code with r²SCAN, at the same k-point, on the structures that VASP relaxed: the perfect cell's and the defect's at charges of +4, +3, +2, +1 and 0. The elements' energies are our DFT code's too, as the chemical potentials are. The structures, the spins, the orbitals that decide which states count and the relaxation that follows a capture are VASP's. So are r²SCAN's own gap and band edges above, and the energy by which the perfect crystal traps a carrier, which therefore compares only roughly with the energies here.", "At a charge of +4, it has 6 O at 1.99 to 2.30 Å. At a charge of +3, with one unpaired electron and 80% of the atoms' spin on one Zr and one Hf, it has 7 O at 2.05 to 2.45 Å. At a charge of +2, it has 7 O at 2.13 to 2.47 Å and 1 Hf at 2.54 Å. At a charge of +1, with one unpaired electron and 67% of the atoms' spin on one Zr and one Hf, it has 7 O at 2.14 to 2.47 Å and 1 Hf at 2.56 Å. At a charge of 0, it has 6 O at 2.14 to 2.52 Å and 2 Hf at 2.57 Å.", "From its element at 0 K, whatever else that would form, it costs 0.39 eV less.", "At a charge of +3 the defect can capture a hole from the valence-band top, which frees 3.01 eV. The atoms then move, by 2.0 amu^½ Å in mass-weighted distance, and give 0.87 eV to phonons, so the emission peaks at 2.14 eV. Of that relaxation, 0.33 eV is the correction for the cell's size, mostly for the ions' polarisation beyond it. The motion and its forces are only those within the cell. By the forces that set off that motion, the phonons' mean energy is 69 meV. That makes the band 0.58 eV wide at half its height in the cold, and 0.62 eV at 300 K. The classical barrier to capture and the Huang–Rhys factor are too sensitive to the small forces that were left on the initial structure to be given. Any error in HSE06's gap passes into these energies. Stiff modes rule the phonons' mean energy, so a Huang–Rhys factor made from it would be a lower bound. This isn't the light of a transition within Zr's own d or f shells, which wasn't calculated. The hole is taken from its band's edge, though by this method it first traps itself in this crystal, by 0.40 eV, which would lower the zero-phonon line by as much. In our tests in GaN, this method's emission peaks were 0.15 to 0.9 eV too low.", "Where Zr has a partly filled d or f shell, its levels are less sure, since r²SCAN misplaces such a shell. No run was made at a negative charge, since the search stops where PBEsol shows no level of the defect's own for more electrons, so such a state isn't ruled out.", "O₂ is taken as no richer than at 1000 K and 1 bar, and all else is at 0 K. With the Fermi level less than 2.48 eV above the valence-band top its energy is below zero, so it would form until it had pushed the Fermi level back.", "The size correction reaches 2.4 eV, so the energy at a charge of +4 is less sure. Each charge's spin was chosen at a k-point that splits degenerate levels, and in PBEsol unless another came close there, so a higher one may be the true one. Only its likeliest places were calculated, so a lower one may have been missed. Only the nearest neighbours are listed, so longer bonds may be left out. HSE06 often makes so wide a gap too narrow, by a few tenths of an eV or, in the widest, by over 2 eV, so levels may lie further from one edge or both than is given, and one just inside the true gap may be missed. The edges' error also passes into the formation energies of charged states, and of those with a shallow or localised carrier."]}, "run_times": {"this_property": ["Our DFT code, r²SCAN single point, 7 runs: from 41 s (96 atoms, 1 k-point) to 3.8 min (97 atoms, 1 k-point, spin-polarised, charged cell) on 4 vCPUs (Intel Xeon), summing to 14 min.", "Our DFT code, HSE06 single point with band energies (48 atoms, 12 k-points, bands at 3 k-points): 4.9 min on 32 vCPUs (AMD EPYC).", "Our DFT code, r²SCAN single point with band energies (48 atoms, 36 k-points, bands at 4 k-points): 65 s on 4 vCPUs (Intel Xeon 6975P-C).", "Our DFT code, r²SCAN DFPT Γ-point phonons, permittivity and Born charges with their ground state (48 atoms, 3×3×3 k-mesh, further k-points of its own for the field's response): 13 s on one H100 GPU.", "pydefect, finite-size charge corrections, 15 runs: 2 to 3 s each on 4 vCPUs (Intel Xeon), summing to 32 s.", "Its runs, timed or not, include those on the perfect crystal, and any on an element, but not those behind its hull of competing phases."]}}